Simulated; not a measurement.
{"formula": "RbHgAlF6", "space_group": "P312", "property": "band gap", "method": {"name": "HSE06, without phonons or spin–orbit coupling, but for the values that name the coupling", "program": "dft"}, "notes": ["The change that spin–orbit coupling makes to the gap is from HSE06 made self-consistent with it.", "Coordinates of k are in the reciprocal axes of the conventional cell."], "structure": {"cell": {"a": 5.632, "c": 5.752}, "sites": [["Rb", "1a", 0, 0, 0], ["Hg", "1d", "1/3", "2/3", 0.5], ["Al", "1f", "2/3", "1/3", 0.5], ["F", "6l", 0.4086, 0.0633, 0.6815]], "relaxed_in": "r²SCAN", "starting_structure": "a calculated one from the Alexandria database"}, "values": {"band_gap_eV": 5.28, "gap_type": "direct", "valence_top_at": "Γ", "conduction_bottom_at": "Γ", "least_direct_gap_eV": 5.28, "band_gap_with_spin_orbit_eV": 5.12, "least_direct_gap_with_spin_orbit_eV": 5.12}, "ground_state": {"method": "r²SCAN", "program": "dft", "energy_above_hull_meV_per_atom": 38, "band_gap_eV": 3.86, "band_gap_with_spin_orbit_eV": 3.7, "magnetic_order": "none"}, "notes_on_the_results": {"notes": ["The valence bands are as high at a point near k = (0, 0, 0.25), to within 0.01 eV."], "on_the_method": {"known_error": "In our tests on ten ionic halides to which it gave 4 to 6 eV, HSE06 was 1.1 to 2.6 eV narrower than the measured band gap."}}, "run_times": {"this_property": ["HSE06 single point (9 atoms, 4×4×4 k-mesh): 19 s on 16 vCPUs (Intel Xeon).", "HSE06 single point with band energies (9 atoms, 3×3×3 k-mesh, bands at 1 k-point): 9 s on 16 vCPUs (Intel Xeon).", "HSE06+SOC single point with band energies (9 atoms, 3×3×3 k-mesh, bands at 1 k-point): 56 s on 16 vCPUs (Intel Xeon).", "Together these used 22 vCPU-minutes."]}}